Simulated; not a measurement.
{"material": "amorphous Si₅₇Ta₃₃Al₁₀ oxynitride with 17% N", "family": "silicate, aluminate and oxynitride glasses", "design": {"Al": 10, "Mg": 0, "Sr": 0, "La": 0, "Y": 0, "Sc": 0, "Ta": 33, "Ti": 0, "nitrogen": 17}, "nominal_atomic_percent": {"Si": 19.33, "Ta": 11.19, "Al": 3.39, "O": 54.86, "N": 11.24}, "method": "A learned potential (a NEP fitted to r²SCAN) cooled 16 melts of about 400 atoms from 3788 K at 7 K/ps in LAMMPS. Anions were kept from pairing in the melts, and any percentage of N in the name is of the anions. The densities and neighbours are the potential's, at 300 K, over the 16 that stayed amorphous. The mean coordination counts the anions around a cation, which lie within 2.4 Å of Al, 2.1 Å of Si and 2.6 Å of Ta, or 0.1 Å more for nitrogen. The neighbours are counted in the same way. The rest are means over small cells, which the potential quenched faster. r²SCAN in the DFT code relaxed the atoms without spin, in a cell whose volume the potential had set, and HSE06 was run on the result. A gap lies between a cell's highest filled and lowest empty levels at Γ, so tail and defect states count. The formation energy is from the elements' crystals and O₂ and N₂ molecules, with no correction. The quench is many orders of magnitude faster than any real melt's, and the glass has no hydrogen or pores, so a deposited film may be denser or lighter. This composition may crystallise, unmix or lose nitrogen when it is really melted.", "check_against_measurements": {"summary": "This method's density was compared with 56 measurements on bulk silicate, aluminate and oxynitride glasses, of which 23 were new after the potential's last refit. It was 4% low on average and 11% low at worst, in the only glass with Ta, and a change between two glasses was off by 3.7% (root mean square). Only one glass had Ti, and every one with nitrogen also had Mg, Sr, Sc, Y or La. The number density is the same quantity over the known mean mass, so it has the same errors. No deposited film was compared, and nor was any gap, formation energy or coordination number.", "properties": {"density": {"bar": "met", "least_change_taken_as_resolved": "8%"}, "number density": {"bar": "met", "least_change_taken_as_resolved": "8%"}}}, "density_g_per_cm3": {"mean": 4.133, "standard_error": 0.022}, "atoms_per_nm3": {"mean": 67.384, "standard_error": 0.36}, "mean_coordination": {"mean": 4.355, "standard_error": 0.01}, "formation_energy_ev_per_atom": {"mean": -2.552, "standard_error": 0.007}, "r2scan_gap_ev": {"mean": 2.85, "standard_error": 0.173}, "hse06_gap_ev": {"mean": 3.808, "standard_error": 0.182}, "each_glass_density_g_per_cm3": [4.061, 4.159, 4.164, 4.192, 4.032, 4.125, 4.14, 4.102, 4.245, 4.178, 4.078, 4.197, 4.313, 4.029, 3.962, 4.151], "neighbours": {"Al": {"O": {"number": 3.456, "distance_angstrom": 1.781}, "N": {"number": 0.636, "distance_angstrom": 1.887}}, "Si": {"O": {"number": 3.217, "distance_angstrom": 1.631}, "N": {"number": 0.786, "distance_angstrom": 1.722}}, "Ta": {"O": {"number": 3.746, "distance_angstrom": 1.977}, "N": {"number": 1.299, "distance_angstrom": 2.009}}}, "small_cells": {"asked": 6, "relaxed": 6, "with_hse06": 6, "whose_relaxation_ended_early": 0, "with_crystalline_order": 0}, "run_times": ["a learned potential's quench at 7 K/ps in LAMMPS, 4 melts to a run, 4 runs (398 to 401 atoms): 3,116 to 3,904 s each on 4 vCPUs (AMD EPYC).", "a learned potential's quench of 6 small cells in LAMMPS (80 atoms): 336 s on 4 vCPUs (AMD EPYC).", "r²SCAN relaxation, 6 runs (80 to 82 atoms): 40 to 164 s each on 16 vCPUs (Intel Xeon).", "r²SCAN single point, 6 runs (80 to 82 atoms): 12 to 18 s each on 16 vCPUs (Intel Xeon).", "HSE06 single point, 6 runs (80 to 82 atoms): 20 to 60 s each on 16 vCPUs (Intel Xeon)."]}